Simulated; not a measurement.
{"formula": "YPd2Cu", "space_group": "I4/mmm", "property": "Bader charges", "method": {"name": "r²SCAN, with Bader's analysis of the density", "program": "our DFT code", "known_error": "In our tests on over 100 crystals, our DFT code's and VASP's mean charges of an element differed by 0.01 e in the median, and by about 0.3 e at most, in perchlorates, where our DFT code's match a calculation with all the electrons."}, "notes": ["A Bader charge is not an oxidation state: in a salt it's usually smaller, and in an alloy it also counts how the atoms share the space.", "Our own script averages the atoms' charges, and gives any maximum of the density on a bond between two like atoms of a non-metal or metalloid to those atoms.", "Electrons between the atoms, as in an electride, count as an atom's unless the density has a maximum there."], "structure": {"cell": {"a": 4.175, "c": 7.756}, "sites": [["Y", "2a", 0, 0, 0], ["Pd", "4d", 0, 0.5, 0.25], ["Cu", "2b", 0, 0, 0.5]], "relaxed_in": "r²SCAN", "starting_structure": "a calculated one from the Alexandria database"}, "values": {"mean_charges_e": {"Y": 1.71, "Pd": -0.76, "Cu": -0.19}, "mean_basin_volumes_Å3": {"Y": 13.4, "Pd": 19.7, "Cu": 14.8}}, "ground_state": {"method": "r²SCAN", "program": "our DFT code", "energy_above_hull_meV_per_atom": 84, "magnetic_order": "none"}, "run_times": {"this_property": ["Our DFT code, r²SCAN single point with Bader charges (4 atoms, 3,456 k-points): 13 s on 4 vCPUs (AMD EPYC)."]}}